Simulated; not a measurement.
{"series": "Loss of NMe2 from Mg(NMe2)Z as a radical, in the gas", "what_changes": "the ligand Z, which stays", "about": "These values are gathered from the members' own records, and the series may have further members that aren't given here. A pair of members is compared in the methods that have both. The methods disagree on it if two put it in opposite orders, each by more than any stated margin, and it's otherwise too close to tell if one is within that margin. Signs are counted likewise. A percentage is null where the mean size is within the margin. Agreement between methods doesn't show that they're right.", "quantities": [{"quantity": "the reaction's enthalpy at 298 K, in kJ/mol", "methods_and_checks": ["Single points, in Gaussian bases, on PBE0-D3(BJ) structures, with shared vibrational and spin–orbit terms. CCSD(T) is in a triple-zeta basis, with MP2's correction to quadruple zeta. A member may never have been made. The check that follows covers only the members that are marked as within it. On 36 measured main-group bond enthalpies (nearly all to H, halogens or alkyls, and none of them to Ga or In), ωB97M-V is off by a mean of 10 kJ/mol (3.1%), and passes the marks that were set beforehand."], "members": [{"member": "MgCp(NMe2) (Z = Cp)", "ωB97M-V": 287.8, "PBE0-D3(BJ)": 261.3, "r²SCAN-D4": 253.6, "ωB97M(2)": 274.9, "CCSD(T)": 286.6}, {"member": "MgCl(NMe2) (Z = Cl)", "ωB97M-V": 281.0, "PBE0-D3(BJ)": 256.3, "r²SCAN-D4": 248.8, "ωB97M(2)": 270.3, "CCSD(T)": 283.7}, {"member": "Mg(NMe2)2 (Z = NMe2, dimethylamido)", "ωB97M-V": 283.8, "PBE0-D3(BJ)": 256.9, "r²SCAN-D4": 248.1, "ωB97M(2)": 272.5, "CCSD(T)": 285.7}], "agreement": {"margin": 4.0, "all methods": {"on_each_member's_sign": {"agree": 3, "disagree": 0}, "on_each_pair's_order": {"agree": 0, "disagree": 0, "too_close_to_tell": 3}}, "PBE0-D3(BJ) against ωB97M-V": {"on_each_member's_sign": {"agree": 3, "disagree": 0}, "on_each_pair's_order": {"agree": 1, "disagree": 0, "too_close_to_tell": 2}, "mean_difference": -26.0, "mean_absolute_difference_as_percent_of_the_mean_size": 9.2, "mean_absolute_difference_in_changes_between_members_as_percent_of_their_mean_size": 32.4}, "r²SCAN-D4 against ωB97M-V": {"on_each_member's_sign": {"agree": 3, "disagree": 0}, "on_each_pair's_order": {"agree": 1, "disagree": 0, "too_close_to_tell": 2}, "mean_difference": -34.0, "mean_absolute_difference_as_percent_of_the_mean_size": 12.0, "mean_absolute_difference_in_changes_between_members_as_percent_of_their_mean_size": 51.5}, "ωB97M(2) against ωB97M-V": {"on_each_member's_sign": {"agree": 3, "disagree": 0}, "on_each_pair's_order": {"agree": 1, "disagree": 0, "too_close_to_tell": 2}, "mean_difference": -11.6, "mean_absolute_difference_as_percent_of_the_mean_size": 4.1, "mean_absolute_difference_in_changes_between_members_as_percent_of_their_mean_size": 32.4}, "CCSD(T) against ωB97M-V": {"on_each_member's_sign": {"agree": 3, "disagree": 0}, "on_each_pair's_order": {"agree": 0, "disagree": 0, "too_close_to_tell": 3}, "mean_difference": 1.13, "mean_absolute_difference_as_percent_of_the_mean_size": 0.7, "mean_absolute_difference_in_changes_between_members_as_percent_of_their_mean_size": 57.4}}}, {"quantity": "the length of the bond that breaks, in Å", "methods_and_checks": ["Relaxed in PBE0-D3(BJ), in the DFT code. On 33 measured gas-phase bond lengths, PBE0-D3(BJ) is off by a mean of 0.009 Å (0.5%), and passes the marks that were set beforehand."], "members": [{"member": "MgCp(NMe2) (Z = Cp)", "PBE0-D3(BJ)": 1.897}, {"member": "MgCl(NMe2) (Z = Cl)", "PBE0-D3(BJ)": 1.882}, {"member": "Mg(NMe2)2 (Z = NMe2, dimethylamido)", "PBE0-D3(BJ)": 1.894}]}]}